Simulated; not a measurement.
{"formula": "Fe2CoSi", "space_group": "F-43m", "property": "relaxed structure and ground state", "method": {"name": "PBEsol", "program": "dft", "in_general": "The crystal is relaxed with density functional theory in a plane-wave PAW code, using PBEsol, a GGA functional, with spin. DFT starts from a learned potential's guess (PET-MAD or PET-OMat) where that lies near the starting structure, and from the starting structure too where the guess goes far. A few collinear magnetic orders are tried wherever a moment survives, and the relaxation keeps the starting symmetry unless such an order lowers it. All this is at 0 K, for perfectly ordered crystals, without zero-point energy, spin–orbit coupling, a Hubbard U or long-range dispersion forces."}, "values": {"volume_Å3_per_atom": 10.59, "density_g_per_cm3": 7.79, "formation_energy_eV_per_atom": -0.402, "band_gap_eV": 0.0, "magnetic_order": "ferromagnetic", "net_spin_moment_μB_per_formula_unit": 4.88, "largest_atomic_spin_moment_μB": 2.59}, "structure": {"cell": {"a": 5.533}, "sites": [["Fe", "4a", 0, 0, 0], ["Fe", "4c", 0.25, 0.25, 0.25], ["Co", "4b", 0.5, 0.5, 0.5], ["Si", "4d", 0.75, 0.75, 0.75]], "relaxed_in": "PBEsol", "starting_structure": "a calculated one from the Materials Project", "before_relaxation": {"space_group": "F-43m", "cell": {"a": 5.559}, "sites": [["Fe", "4a", 0, 0, 0], ["Fe", "4c", 0.25, 0.25, 0.25], ["Co", "4b", 0.5, 0.5, 0.5], ["Si", "4d", 0.75, 0.75, 0.75]]}}, "notes_on_the_results": {"notes": ["Relaxed Fe₂CoSi: space group F-43m, 4 atoms in the primitive cell, 10.59 Å³ per atom, 7.79 g/cm³", "Neighbours: Fe1 has 4 Fe at 2.40 Å, 4 Si at 2.40 Å and 6 Co at 2.77 Å. Fe2 has 4 Fe at 2.40 Å, 4 Co at 2.40 Å and 6 Si at 2.77 Å. Co has 10 Fe (4 at 2.40 and 6 at 2.77 Å) and 4 Si at 2.40 Å. Si has 10 Fe (4 at 2.40 and 6 at 2.77 Å) and 4 Co at 2.40 Å. The shortest Co–Co distance is 3.91 Å and Si–Si 3.91 Å.", "Formation energy: −0.402 eV per atom, from hcp Fe (space group P6_3/mmc, antiferromagnetic in PBEsol, unlike the real metal; PBEsol puts this form 37 meV per atom lower than bcc Fe), ferromagnetic hcp Co (space group P6_3/mmc) and Si (space group Fd-3m).", "Magnetism: ferromagnetic, with a net moment of 4.88 μB per formula unit (μ₀M = 1.342 T). The moments within atomic spheres, whose radii are about 0.4 of each atom's shortest bond and so grow with it, are Fe1 1.33, Fe2 2.59, Co 1.05, Si −0.03 μB.", "This is the lowest state found from 17 collinear starts. On the structure relaxed from parallel spins, rougher runs with fewer k-points give the states these energies in meV per Fe or Co atom, by the share of pairs that are opposed: parallel, 0; 1/4 of Fe1–Fe2 at 2.40 Å and 1/3 of Co–Fe1 at 2.77 Å (0.8 μB on Co), +103; 1/4 of Fe1–Fe2 at 2.40 Å and half of Co–Fe1 at 2.77 Å (0.6 μB on Co), +122. With each relaxed and with the full k-points, the best other state of short period lies 120 meV per Fe or Co atom higher. An order that turns over less often, as with two layers up and two down, or unevenly, as with one spin in four, lies closer to parallel spins, at +103 meV per Fe or Co atom in the rougher runs, but isn't counted as the best other state. The list leaves out further states, from +143 up.", "Band gap (PBEsol): none, so it is a metal. The density of states at the Fermi level, averaged over about 0.1 eV, is 0.38 per eV per atom. Its spin polarisation is 62%, in favour of the majority spin."]}, "run_times": {"this_calculation": ["The learned potential PET-OMat, first guess at the structure, which DFT may not use (4 atoms): 11 s on 4 vCPUs (AMD EPYC).", "PBEsol single point, 11 runs: from 4 s (4 atoms, 6×6×6 k-mesh, spin-polarised) to 12 s (8 atoms, 1,323 k-points, spin-polarised) on 4 vCPUs (AMD EPYC), summing to 72 s.", "PBEsol relaxation, 2 runs (4 atoms, spin-polarised): 12 s (1,024 k-points, 6 steps) and 13 s (17×17×17 k-mesh, 2 steps) on 4 vCPUs (AMD EPYC).", "PBEsol relaxation (8 atoms, 500 k-points, spin-polarised, 5 steps): 6 s on 16 vCPUs (AMD EPYC).", "PBEsol single point, 9 runs (spin-polarised, light settings): from 3 s to 72 s (both of those: 4 atoms, 9×9×9 k-mesh) on 4 vCPUs (AMD EPYC), summing to 4.3 min.", "PBEsol single point (16 atoms, 256 k-points, spin-polarised, light settings): 21 s on 16 vCPUs (AMD EPYC).", "PBEsol single point with band energies (4 atoms, 17×17×17 k-mesh, bands at 177 k-points, spin-polarised): 35 s on 4 vCPUs (AMD EPYC).", "Together these used 34 vCPU-minutes."]}}